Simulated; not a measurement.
{"formula": "NiRh2F12", "space_group": "P-1", "property": "band gap", "method": {"name": "HSE06, without phonons or spin–orbit coupling", "program": "dft", "known_error": "In our tests on 44 magnetic insulators of 3d metals, HSE06 missed the measured gap, mostly an edge of absorption, by 0.7 eV on average, and was usually too wide."}, "notes": ["Whether the gap is direct is judged in the zone of the magnetic cell, which is twice as large as the crystal's primitive cell and folds its bands.", "HSE06 can hold up moments and open a false gap in a compound that is really a metal, as many with one d electron or a mixed valence are.", "An atomic sphere holds only a third to three quarters of a 4d or 5d ion's spin.", "The remaining notes are on the crystal's structure and ground state.", "r²SCAN+U+rVV10 can choose the wrong magnetic order, or give one to a crystal that really has none."], "caution": "The crystal's structure or ground state is in some doubt; see the notes after the results.", "values": {"band_gap_eV": 1.98, "gap_type": "direct", "least_direct_gap_eV": 1.98, "sizes_of_the_largest_moments_within_atomic_spheres_μB": {"Ni": 1.75, "Rh": 1.0, "F": 0.21}}, "structure": {"cell": {"a": 4.853, "b": 5.304, "c": 8.313, "alpha": 74.29, "beta": 89.48, "gamma": 62.58}, "sites": [["Ni", "1a", 0, 0, 0], ["Rh", "2i", 0.2548, 0.5031, 0.7428], ["F", "2i", 0.0198, 0.2596, 0.1259], ["F", "2i", 0.0341, 0.2587, 0.4409], ["F", "2i", 0.0637, 0.2455, 0.7931], ["F", "2i", 0.4518, 0.7343, 0.7026], ["F", "2i", 0.4648, 0.7445, 0.0526], ["F", "2i", 0.4678, 0.7435, 0.3664]], "relaxed_in": "r²SCAN+U+rVV10 (U = 2.4 eV on Ni)", "starting_structure": "a guess, made by putting other elements into another crystal's structure, and relaxing or resizing it with learned potentials"}, "ground_state": {"method": "r²SCAN+U+rVV10", "program": "dft", "energy_above_hull_meV_per_atom": 0, "band_gap_eV": 0.37, "magnetic_order": "antiferromagnetic"}, "notes_on_the_results": {"notes": ["The remaining notes are on the crystal's structure and ground state.", "The ground state leaves out spin–orbit coupling, which is strong on Rh, and can change or remove the moments, and with them the order and any gap."]}, "run_times": {"this_property": ["HSE06 single point with band energies (30 atoms, 24 k-points, bands at 5 k-points, spin-polarised): 1.9 min on 16 vCPUs (AMD EPYC)."]}}